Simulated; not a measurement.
{"material": "amorphous In₄₈Sn₃₄Si₁₈ oxide", "family": "amorphous oxide semiconductors", "design": {"base": "In", "second": "Sn", "second_percent": 34, "third": "Si", "third_percent": 18, "fourth": null, "fourth_percent": 0}, "nominal_atomic_percent": {"In": 17.39, "O": 63.77, "Si": 6.52, "Sn": 12.32}, "method": "One cell of this glass, which learned potentials quenched from the melt and DFT then relaxed. One cell's values scatter about the glass's. Springs kept the hot anions from pairing. So fast a quench leaves more disorder than a real glass has, and the composition may really crystallise or unmix. VASP then calculated the cells in r²SCAN+rVV10 at one k-point, without spin. A cell counts as relaxed if no force is over 0.15 eV/Å. A learned potential proposes how the ions follow a strain or a field, and directions in which it slides are pinned. That can leave one cell's modulus a fifth too high. The moduli are Voigt's averages, an upper bound. Neighbours are counted within 1.32 times the cation's usual distance to its three nearest anions, and their means are over the cations. The mean bond length averages each kind of bond's median. The formation energy is from the elements' crystals and molecules, whose runs had their own cutoff and k-meshes, with no correction. The electrons' responses are plain r²SCAN's. ε∞ is from our DFT code, by perturbation theory on a 3×3×3 mesh, with the cells as VASP had relaxed them. The ions' part of κ is VASP's, with Born charges from a finite field at one k-point. The spectrum is VASP's, of independent electrons on a 3×3×3 mesh, with the empty bands raised by HSE06's shift. Tauc's line is fitted where α is 30,000 to 200,000 per cm, and no gap is given where it ends well below the cells' lowest transitions. The index is at 633 nm, from our DFT code's ε∞, with that spectrum's dispersion.", "check_against_measurements": {"summary": "Against measurements on dense films and bulk glasses of oxides and oxynitrides, this method's mean error, and its root-mean-square error in a change, were: density 1% low and 5% (45 cases); Young's modulus 18% low and 21% (29 cases); index 1% high and 3% (34 cases); dielectric constant κ 3% low and 37% (76 cases); Tauc gap 13% low and 23% (31 cases, and 1 with no value). Over amorphous materials of all sorts, they were 1% high and 2% for 50 bond lengths, and 1% high and 13% for 53 coordination numbers. No formation energy or thermal conductivity was compared. Those cases had ε∞ from VASP's finite field at one k-point, so the index and κ with our DFT code's ε∞ haven't been compared with measurements.", "properties": {"density": {"bar": "met", "least_change_taken_as_resolved": "12%"}, "Young's modulus": {"bar": "missed, with an error in a change of 21% (23% among films), against a bar of 11% and 64% for predicting no change", "least_change_taken_as_resolved": "26%"}, "refractive index": {"bar": "missed, with an error in a change of 4.1% among films, against a bar of 3.5% and 19% for predicting no change", "least_change_taken_as_resolved": "7%"}, "dielectric constant κ": {"bar": "missed, with an error in a change of 37% (45% among films), against a bar of 15% and 90% for predicting no change", "least_change_taken_as_resolved": "57%"}, "mean bond length": {"bar": "missed, with an error in a change of 2.7% among films, against a bar of 2% and 22% for predicting no change", "least_change_taken_as_resolved": "4%"}, "mean coordination number": {"bar": "missed, with an error in a change of 13% (15% among films), against a bar of 10% and 69% for predicting no change", "least_change_taken_as_resolved": "17%"}}}, "atoms_in_the_cell": {"In": 16, "O": 62, "Si": 7, "Sn": 12}, "density_g_per_cm3": 5.823, "youngs_modulus_gpa": 103.508, "mean_coordination": 5.343, "mean_bond_length_angstrom": 2.036, "formation_energy_ev_per_atom": -2.006, "static_dielectric_constant": 13.402, "refractive_index": 1.997, "bulk_modulus_gpa": 92.362, "shear_modulus_gpa": 39.41, "electronic_dielectric_constant": 3.827, "hse06_gap_between_levels_at_gamma_ev": 2.709, "failures": [], "structure_from_the_learned_potential": {"cubic_cell_side_angstrom": 10.849, "positions_angstrom": {"In": [[8.512, 0.626, 8.49], [0.173, 0.024, 6.565], [2.974, 7.65, 2.788], [0.073, 8.313, 8.604], [7.785, 0.701, 5.281], [2.721, 5.422, 8.284], [7.003, 8.789, 3.386], [7.906, 8.664, 7.416], [4.729, 2.723, 4.57], [9.094, 6.308, 2.638], [1.103, 0.71, 10.096], [1.057, 4.781, 3.864], [0.408, 10.608, 2.417], [4.194, 5.466, 0.35], [7.823, 3.804, 5.016], [4.385, 8.339, 8.681]], "O": [[9.353, 4.49, 3.598], [4.169, 0.772, 5.62], [7.644, 2.473, 9.122], [9.21, 8.352, 3.065], [2.638, 9.008, 4.369], [1.125, 1.421, 1.221], [7.61, 7.272, 10.525], [8.695, 5.101, 9.588], [0.542, 9.542, 10.284], [4.172, 6.411, 9.273], [1.23, 1.238, 8.131], [8.284, 9.128, 5.294], [0.292, 6.072, 2.311], [5.292, 8.924, 4.765], [10.554, 7.545, 5.26], [9.3, 1.356, 6.571], [4.566, 3.392, 0.74], [2.942, 8.952, 10.304], [10.592, 10.122, 4.466], [6.31, 2.321, 5.876], [2.901, 3.805, 7.121], [4.368, 1.511, 2.844], [9.656, 9.832, 7.775], [4.241, 9.561, 2.124], [10.412, 3.796, 0.695], [2.238, 6.411, 4.397], [2.275, 4.549, 10.134], [2.574, 6.874, 0.912], [1.337, 9.219, 7.103], [5.512, 8.684, 10.581], [6.704, 10.831, 3.508], [0.642, 7.107, 10.355], [1.094, 6.53, 7.435], [3.211, 1.026, 10.761], [6.024, 7.883, 7.168], [8.237, 5.189, 6.365], [0.369, 2.674, 3.444], [4.941, 2.394, 8.7], [2.704, 3.178, 4.336], [9.467, 0.759, 2.01], [6.912, 10.785, 7.098], [8.029, 5.294, 1.288], [1.362, 8.89, 1.759], [3.618, 7.728, 6.703], [8.159, 2.159, 3.767], [7.824, 2.555, 1.011], [7.713, 9.636, 9.444], [4.68, 6.238, 2.406], [7.068, 6.736, 3.454], [0.306, 4.372, 5.837], [6.189, 4.891, 10.362], [1.155, 1.622, 5.702], [4.539, 10.4, 8.708], [5.093, 6.343, 5.066], [2.225, 4.178, 1.944], [5.981, 0.787, 0.339], [9.93, 1.367, 9.875], [7.458, 9.464, 1.292], [6.006, 4.286, 3.837], [2.071, 0.615, 3.525], [10.642, 3.968, 8.356], [9.313, 7.193, 7.931]], "Si": [[1.575, 8.351, 0.203], [7.133, 8.798, 10.676], [5.691, 5.863, 3.62], [1.605, 1.992, 4.225], [9.728, 8.747, 4.563], [5.039, 7.735, 5.876], [7.618, 5.653, 10.647]], "Sn": [[1.139, 2.99, 7.173], [1.061, 5.315, 0.639], [2.986, 2.34, 1.461], [9.386, 3.271, 9.858], [4.376, 10.31, 0.122], [3.959, 10.511, 3.905], [5.193, 0.967, 7.396], [6.03, 2.76, 10.329], [1.738, 7.77, 5.794], [10.019, 5.543, 7.073], [7.447, 0.691, 1.764], [9.487, 2.871, 2.34]]}}, "structure_relaxed_by_dft": {"cubic_cell_side_angstrom": 10.827, "positions_angstrom": {"In": [[8.5, 0.631, 8.475], [0.175, 0.028, 6.551], [2.973, 7.633, 2.787], [0.07, 8.303, 8.593], [7.773, 0.692, 5.271], [2.726, 5.404, 8.248], [6.974, 8.766, 3.366], [7.883, 8.653, 7.398], [4.713, 2.724, 4.574], [9.08, 6.298, 2.629], [1.111, 0.701, 10.083], [1.05, 4.774, 3.859], [0.397, 10.583, 2.402], [4.197, 5.466, 0.34], [7.808, 3.783, 5.016], [4.358, 8.33, 8.659]], "O": [[9.325, 4.48, 3.598], [4.157, 0.763, 5.615], [7.628, 2.473, 9.098], [9.196, 8.347, 3.038], [2.625, 8.998, 4.366], [1.119, 1.429, 1.223], [7.614, 7.268, 10.507], [8.702, 5.096, 9.568], [0.528, 9.517, 10.284], [4.159, 6.401, 9.249], [1.232, 1.232, 8.12], [8.256, 9.105, 5.27], [0.292, 6.066, 2.308], [5.271, 8.886, 4.751], [10.533, 7.528, 5.234], [9.285, 1.382, 6.548], [4.559, 3.398, 0.744], [2.926, 8.946, 10.277], [10.563, 10.114, 4.459], [6.298, 2.318, 5.876], [2.912, 3.778, 7.086], [4.371, 1.506, 2.84], [9.636, 9.817, 7.75], [4.247, 9.534, 2.121], [10.393, 3.791, 0.697], [2.241, 6.393, 4.39], [2.275, 4.531, 10.098], [2.57, 6.867, 0.902], [1.344, 9.203, 7.094], [5.499, 8.657, 10.557], [6.662, 10.811, 3.517], [0.623, 7.087, 10.341], [1.089, 6.514, 7.424], [3.21, 1.028, 10.743], [6.008, 7.859, 7.16], [8.22, 5.166, 6.37], [0.351, 2.66, 3.447], [4.926, 2.401, 8.688], [2.697, 3.17, 4.302], [9.436, 0.75, 1.994], [6.9, 10.759, 7.083], [8.005, 5.282, 1.286], [1.363, 8.867, 1.77], [3.602, 7.687, 6.686], [8.115, 2.141, 3.734], [7.806, 2.568, 0.994], [7.698, 9.631, 9.427], [4.677, 6.227, 2.397], [7.066, 6.714, 3.455], [0.3, 4.361, 5.829], [6.184, 4.893, 10.314], [1.181, 1.606, 5.692], [4.537, 10.387, 8.692], [5.093, 6.302, 5.062], [2.213, 4.176, 1.937], [5.967, 0.795, 0.349], [9.916, 1.357, 9.861], [7.43, 9.462, 1.297], [6.001, 4.257, 3.817], [2.07, 0.603, 3.504], [10.622, 3.948, 8.35], [9.285, 7.185, 7.919]], "Si": [[1.572, 8.323, 0.212], [7.122, 8.788, 10.658], [5.689, 5.835, 3.609], [1.598, 1.978, 4.207], [9.703, 8.734, 4.541], [5.028, 7.698, 5.866], [7.611, 5.651, 10.617]], "Sn": [[1.139, 2.978, 7.157], [1.057, 5.305, 0.628], [2.985, 2.34, 1.469], [9.367, 3.256, 9.849], [4.371, 10.289, 0.126], [3.955, 10.489, 3.898], [5.187, 0.975, 7.384], [6.02, 2.767, 10.312], [1.73, 7.757, 5.778], [9.994, 5.524, 7.087], [7.417, 0.713, 1.784], [9.466, 2.867, 2.334]]}}, "run_times": ["r²SCAN response to a field in our DFT code, 4 runs (97 to 102 atoms): 27 to 30 s each on one H100."]}